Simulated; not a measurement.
{"material": "amorphous SiO₂/largely crystalline HfO₂ with an oxide layer of 75% Ta and 25% Ba", "family": "dipole layers between amorphous silica and largely crystalline hafnia", "design": {"dopant": "Ta", "codopant": "Ba", "share": 25}, "added_cations_1e14_per_cm2": {"Ba": 1.81, "Ta": 5.44}, "method": "Learned potentials made this structure. NEP89 quenched the two films, and PET-MAD relaxed them, and then, with every mass set to 25 u, melted the middle of the stack at 5000 K, held it at 3200 K for 4.5 ps, cooled it to 1400 K in 9 ps and then to 100 K, and relaxed it. r²SCAN at 500 eV (PAW, Γ point, dipole correction) then relaxed it for up to 12 steps, towards 0.12 eV/Å. Atoms tagged 0 stayed where the potentials put them, and those tagged 2 moved as one body. The undoped stacks' and crystalline oxides' values were calculated beforehand in the DFT code, with the same PAW files. A threshold shift is the vacuum step of a blank, which is the same stack with a layer of HfO₂, less this stack's.", "check_against_measurements": "This method missed its check: for six elements, differences between mean shifts were 0.32 V off, where 0.25 was allowed and predicting no change gives 0.44. That supports a large change's direction, and not its size. The other quantities are unchecked. No measured shift was compared for Ba.", "limits": "There is no silicon channel, gate metal or fixed charge, and the layer was put at the interface by hand. The potentials have no explicit long-range electrostatics. PET-MAD's energies favour large dipoles more than r²SCAN's do, so it probably exaggerates differences between layers. The slab's free faces can set its gap. The melt's height is fixed by an assumed volume for each oxide, which the added thickness mostly repeats.", "note": "This is one small glass. Its step scatters from glass to glass by 0.6 to 1.2 V, depending on the layer, so only the mean of many is a prediction. A state's shares are as the DFT code divides it among the atoms, and another division would give other shares.", "zero_of_the_shifts": "The blank only adds HfO₂ to HfO₂, which should shift nothing, yet its vacuum step lies 0.26 ± 0.05 V from that of the stack with no layer, for an unknown cause. So the zero of these shifts is unsure by about that much, and those from the blank were mostly more negative than the measured ones.", "threshold_shift_of_all_cells_V": {"mean": -0.51, "standard_error": 0.082, "cells": 127, "mean_from_the_stack_with_no_layer": -0.246}, "r2SCAN": {"vacuum_step_hafnia_less_silica_eV": -1.913, "slab_gap_eV": 3.65, "highest_filled_state_shares": {"O": 0.93, "Si": 0.04, "Hf": 0.0, "Ta": 0.0, "Ba": 0.02}, "lowest_empty_state_shares": {"O": 0.38, "Si": 0.0, "Hf": 0.24, "Ta": 0.38, "Ba": 0.0}, "threshold_shift_V": 0.53, "largest_force_left_eV_per_angstrom": 0.114, "dopants": {"Ba": {"effective_coordination_number": 4.82, "oxygen_bond_angstrom": 2.681, "share_of_its_oxygens_on_Si": 0.1, "share_of_its_oxygens_on_Hf": 0.5}, "Ta": {"effective_coordination_number": 5.44, "oxygen_bond_angstrom": 1.963, "share_of_its_oxygens_on_Si": 0.1, "share_of_its_oxygens_on_Hf": 0.72}}, "Si_O_Si_bridges": 46, "oxygens_on_one_Si": 4, "O_O_bonds": 0}, "structure_from_the_learned_potentials": {"cell_angstrom": [10.5, 10.5, 30.0], "elements": "O O O O O O O O Si O Si O O O Si O Si O O Si O Si O O Si Si Si O O O Si O O O Si O Si O O O Si O O O O O O O O Si Si Si Si O Si O O O O Si O O Si O Si O Si O O O Si Si Hf O O Hf Hf O O O O Hf O O O O O Hf O Hf O O O O Hf O O Hf O Hf O Hf O O O O O O Hf O O O O Hf Hf Hf O Hf O O Hf O O O Hf O Hf O O O Hf Hf O O Hf O Hf O O O Hf O Hf O O O O Ta O O O Ta O Ba O O O O O Ba O O Ta O O Ta Ta O Ta", "tags": "0010101011011011001010000001111001010101011010001010001011110011101010112121222212122121111211212112121222112222121121221121221221221121111212111111111111111111111111111", "positions_angstrom": [[5.346, 7.885, 5.638], [6.791, 5.822, 6.039], [6.435, 7.777, 9.945], [0.037, 2.566, 6.854], [6.058, 5.834, 12.234], [3.437, 4.273, 8.273], [8.783, 5.636, 12.232], [1.665, 0.792, 5.886], [2.855, 9.491, 10.731], [7.522, 1.944, 10.464], [1.586, 2.216, 6.648], [7.32, 4.883, 10.129], [1.412, 10.052, 10.155], [2.336, 8.826, 7.384], [7.742, 0.524, 9.695], [1.748, 3.46, 10.08], [7.77, 0.373, 6.487], [4.191, 5.452, 6.015], [5.406, 1.906, 12.237], [1.474, 7.513, 7.861], [7.347, 3.551, 12.485], [8.383, 5.905, 6.308], [7.542, 0.557, 8.082], [5.347, 9.317, 7.835], [9.937, 8.491, 6.098], [5.214, 8.133, 8.949], [2.143, 9.734, 6.023], [0.396, 3.946, 12.287], [8.048, 8.936, 16.974], [3.888, 8.702, 9.737], [0.054, 0.069, 10.933], [5.153, 6.782, 8.034], [8.458, 3.424, 8.174], [2.73, 2.484, 12.265], [2.932, 2.97, 9.088], [3.629, 0.176, 11.464], [5.375, 6.476, 6.437], [10.16, 9.893, 12.359], [8.534, 5.994, 7.933], [3.577, 6.21, 11.277], [9.028, 3.075, 6.676], [7.8, 0.951, 12.929], [9.877, 4.928, 9.957], [8.937, 9.77, 6.188], [0.842, 6.33, 11.742], [9.098, 7.178, 5.562], [3.725, 9.862, 5.582], [1.899, 6.135, 7.081], [6.596, 10.16, 10.501], [8.52, 4.809, 9.044], [4.698, 6.731, 12.436], [2.922, 4.879, 6.842], [5.168, 9.394, 6.206], [10.449, 7.977, 7.553], [6.527, 8.72, 11.287], [0.84, 8.941, 5.319], [5.208, 8.284, 12.129], [9.263, 10.476, 9.945], [1.341, 8.964, 15.824], [1.317, 2.855, 11.525], [6.382, 10.398, 5.773], [2.355, 1.893, 8.035], [2.146, 6.939, 10.992], [4.097, 2.318, 9.994], [7.02, 2.038, 12.028], [8.192, 1.866, 5.979], [3.994, 1.74, 11.519], [2.261, 3.598, 6.05], [1.721, 7.138, 9.427], [8.988, 4.465, 5.824], [10.19, 5.217, 11.53], [7.329, 5.0, 11.762], [4.0, 2.4, 24.256], [9.331, 7.771, 20.342], [2.711, 4.153, 24.626], [5.696, 4.22, 19.369], [1.334, 4.151, 23.156], [0.212, 9.402, 22.859], [7.992, 5.895, 22.665], [7.986, 9.396, 22.664], [6.964, 2.334, 19.03], [3.996, 9.4, 24.256], [9.471, 3.971, 20.724], [5.465, 5.9, 22.858], [5.15, 7.65, 24.677], [7.039, 5.996, 19.115], [2.738, 9.4, 22.673], [6.572, 2.476, 16.852], [6.233, 4.308, 17.388], [10.155, 1.945, 16.837], [6.235, 0.501, 17.34], [7.956, 7.648, 24.617], [0.266, 3.894, 17.2], [9.746, 2.398, 18.838], [1.333, 7.652, 23.158], [6.857, 0.708, 21.038], [2.705, 0.65, 24.627], [2.785, 9.588, 20.444], [10.498, 0.069, 17.522], [4.002, 5.9, 24.254], [9.306, 0.395, 20.479], [6.585, 4.151, 23.151], [2.008, 2.878, 18.832], [10.397, 7.652, 24.681], [5.152, 4.15, 24.678], [2.708, 7.653, 24.629], [1.75, 8.935, 18.737], [1.568, 4.141, 20.978], [9.245, 9.4, 24.248], [2.742, 5.904, 22.672], [0.214, 2.402, 22.86], [5.461, 9.402, 22.861], [4.134, 4.1, 20.792], [9.247, 2.401, 24.249], [5.528, 0.708, 19.399], [2.428, 10.033, 17.05], [5.148, 0.651, 24.68], [2.954, 2.4, 20.594], [7.955, 0.652, 24.613], [10.395, 0.651, 24.677], [0.47, 7.396, 19.147], [6.818, 9.55, 14.706], [7.958, 4.153, 24.626], [6.845, 7.517, 21.037], [6.578, 0.652, 23.148], [7.988, 2.409, 22.665], [8.108, 9.391, 20.633], [0.217, 5.903, 22.864], [10.399, 4.149, 24.679], [1.661, 0.708, 20.986], [1.331, 0.651, 23.156], [9.246, 5.899, 24.251], [8.396, 2.625, 16.193], [9.692, 5.636, 18.995], [6.581, 7.652, 23.147], [4.16, 7.926, 20.399], [2.993, 5.872, 20.559], [4.518, 5.89, 19.133], [5.762, 7.703, 17.416], [2.74, 2.398, 22.674], [8.376, 5.788, 20.611], [5.462, 2.402, 22.86], [8.435, 2.175, 20.51], [6.924, 4.214, 20.986], [1.928, 1.519, 16.471], [9.315, 8.302, 14.625], [4.202, 0.775, 20.905], [3.23, 2.84, 17.069], [4.183, 9.545, 16.162], [7.8, 8.649, 12.248], [6.456, 9.342, 19.364], [5.705, 7.478, 19.324], [0.348, 1.607, 11.305], [2.039, 6.511, 15.027], [9.516, 0.317, 15.146], [2.921, 4.462, 16.474], [3.752, 10.338, 18.7], [1.637, 7.621, 20.989], [10.283, 7.523, 17.28], [8.206, 6.01, 16.674], [1.69, 5.764, 19.025], [2.326, 8.364, 11.762], [9.852, 9.189, 16.299], [4.074, 6.602, 13.871], [4.476, 2.547, 18.737], [8.65, 9.803, 13.567], [0.357, 4.026, 19.142], [4.722, 2.351, 16.031], [6.095, 9.364, 16.372]]}, "structure_after_r2SCAN": {"cell_angstrom": [10.5, 10.5, 30.0], "elements": "O O O O O O O O Si O Si O O O Si O Si O O Si O Si O O Si Si Si O O O Si O O O Si O Si O O O Si O O O O O O O O Si Si Si Si O Si O O O O Si O O Si O Si O Si O O O Si Si Hf O O Hf Hf O O O O Hf O O O O O Hf O Hf O O O O Hf O O Hf O Hf O Hf O O O O O O Hf O O O O Hf Hf Hf O Hf O O Hf O O O Hf O Hf O O O Hf Hf O O Hf O Hf O O O Hf O Hf O O O O Ta O O O Ta O Ba O O O O O Ba O O Ta O O Ta Ta O Ta", "tags": "0010101011011011001010000001111001010101011010001010001011110011101010112121222212122121111211212112121222112222121121221121221221221121111212111111111111111111111111111", "positions_angstrom": [[5.346, 7.885, 5.638], [6.791, 5.822, 6.039], [6.455, 7.778, 9.912], [0.037, 2.566, 6.854], [6.116, 5.849, 12.257], [3.437, 4.273, 8.273], [8.826, 5.63, 12.216], [1.665, 0.792, 5.886], [2.868, 9.489, 10.716], [7.533, 1.964, 10.428], [1.586, 2.216, 6.648], [7.328, 4.892, 10.13], [1.456, 10.036, 10.061], [2.336, 8.826, 7.384], [7.758, 0.538, 9.676], [1.773, 3.498, 10.091], [7.77, 0.373, 6.487], [4.191, 5.452, 6.015], [5.437, 1.894, 12.215], [1.474, 7.513, 7.861], [7.374, 3.55, 12.47], [8.383, 5.905, 6.308], [7.542, 0.557, 8.082], [5.347, 9.317, 7.835], [9.937, 8.491, 6.098], [5.214, 8.133, 8.949], [2.143, 9.734, 6.023], [0.378, 3.902, 12.277], [8.2, 8.848, 16.781], [3.901, 8.693, 9.74], [0.107, 0.069, 10.826], [5.153, 6.782, 8.034], [8.458, 3.424, 8.174], [2.749, 2.487, 12.268], [2.932, 2.97, 9.088], [3.62, 0.17, 11.478], [5.375, 6.476, 6.437], [10.26, 9.855, 12.233], [8.534, 5.994, 7.933], [3.639, 6.235, 11.258], [9.028, 3.075, 6.676], [7.868, 0.936, 12.838], [9.888, 4.925, 9.944], [8.937, 9.77, 6.188], [0.92, 6.265, 11.742], [9.098, 7.178, 5.562], [3.725, 9.862, 5.582], [1.899, 6.135, 7.081], [6.619, 10.173, 10.486], [8.52, 4.809, 9.044], [4.749, 6.751, 12.43], [2.922, 4.879, 6.842], [5.168, 9.394, 6.206], [10.449, 7.977, 7.553], [6.568, 8.72, 11.241], [0.84, 8.941, 5.319], [5.272, 8.296, 12.118], [9.288, 10.503, 9.886], [1.467, 8.906, 15.565], [1.344, 2.849, 11.511], [6.382, 10.398, 5.773], [2.355, 1.893, 8.035], [2.19, 6.929, 10.971], [4.089, 2.296, 9.99], [7.048, 2.038, 11.99], [8.192, 1.866, 5.979], [4.008, 1.728, 11.517], [2.261, 3.598, 6.05], [1.724, 7.132, 9.425], [8.988, 4.465, 5.824], [10.225, 5.197, 11.508], [7.365, 5.004, 11.754], [4.216, 2.307, 23.936], [9.506, 7.694, 20.02], [2.927, 4.06, 24.306], [5.857, 4.125, 19.07], [1.551, 4.059, 22.837], [0.428, 9.309, 22.54], [8.208, 5.802, 22.346], [8.203, 9.304, 22.345], [7.108, 2.264, 18.726], [4.213, 9.307, 23.937], [9.665, 3.886, 20.413], [5.682, 5.808, 22.539], [5.367, 7.557, 24.358], [7.205, 5.898, 18.806], [2.954, 9.307, 22.354], [6.694, 2.4, 16.54], [6.35, 4.222, 17.082], [10.286, 1.857, 16.497], [6.393, 0.431, 17.061], [8.172, 7.556, 24.298], [0.418, 3.8, 16.868], [9.874, 2.336, 18.511], [1.55, 7.56, 22.838], [7.051, 0.624, 20.72], [2.922, 0.557, 24.308], [2.961, 9.492, 20.125], [10.626, 0.015, 17.291], [4.218, 5.807, 23.934], [9.483, 0.322, 20.156], [6.802, 4.059, 22.832], [2.162, 2.786, 18.521], [10.613, 7.56, 24.362], [5.369, 4.058, 24.359], [2.924, 7.56, 24.31], [1.921, 8.826, 18.424], [1.751, 4.052, 20.661], [9.461, 9.307, 23.929], [2.958, 5.811, 22.353], [0.431, 2.309, 22.54], [5.677, 9.309, 22.542], [4.311, 3.99, 20.478], [9.463, 2.308, 23.93], [5.698, 0.636, 19.104], [2.587, 9.962, 16.753], [5.364, 0.558, 24.361], [3.126, 2.292, 20.266], [8.171, 0.56, 24.294], [10.611, 0.558, 24.358], [0.647, 7.292, 18.84], [6.949, 9.466, 14.5], [8.174, 4.06, 24.307], [7.035, 7.424, 20.725], [6.794, 0.559, 22.829], [8.205, 2.316, 22.346], [8.291, 9.324, 20.307], [0.434, 5.81, 22.545], [10.616, 4.056, 24.36], [1.844, 0.614, 20.674], [1.548, 0.559, 22.836], [9.463, 5.806, 23.932], [8.515, 2.573, 15.898], [9.86, 5.55, 18.681], [6.797, 7.559, 22.828], [4.331, 7.854, 20.099], [3.153, 5.766, 20.24], [4.688, 5.804, 18.858], [5.911, 7.582, 17.139], [2.956, 2.305, 22.355], [8.556, 5.703, 20.286], [5.679, 2.309, 22.541], [8.604, 2.104, 20.186], [7.121, 4.117, 20.672], [2.063, 1.434, 16.16], [9.43, 8.256, 14.423], [4.393, 0.686, 20.617], [3.37, 2.755, 16.761], [4.337, 9.465, 15.912], [7.905, 8.608, 12.102], [6.604, 9.258, 19.061], [5.878, 7.381, 19.043], [0.408, 1.595, 11.23], [1.992, 6.38, 14.842], [9.658, 0.275, 14.948], [3.085, 4.387, 16.193], [3.884, 10.307, 18.411], [1.813, 7.508, 20.673], [10.448, 7.409, 16.977], [8.258, 5.935, 16.331], [1.86, 5.668, 18.698], [2.333, 8.357, 11.741], [10.0, 9.112, 16.092], [4.135, 6.604, 13.862], [4.631, 2.454, 18.418], [8.747, 9.771, 13.402], [0.51, 3.932, 18.815], [4.852, 2.246, 15.717], [6.23, 9.273, 16.156]]}, "run_times": ["melt and quench of 2 cells with the learned potential PET-MAD, 64 runs (169 atoms): 2,035 to 5,130 s each on 4 vCPUs (AMD EPYC, Intel Xeon).", "r²SCAN relaxation, 128 runs (169 atoms): 124 to 1,449 s each on 16 vCPUs (AMD EPYC, Intel Xeon).", "HSE06 single point, 4 runs (169 atoms): 440 to 736 s each on 16 vCPUs (AMD EPYC, Intel Xeon)."]}